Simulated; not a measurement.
{"formula": "CsRh5Se8", "space_group": "C2/m", "property": "Bader charges", "method": {"name": "r²SCAN, with Bader's analysis of the density", "program": "our DFT code", "known_error": "In our tests on over 100 crystals, our DFT code's and VASP's mean charges of an element differed by 0.01 e in the median, and by about 0.3 e at most, in perchlorates, where our DFT code's match a calculation with all the electrons."}, "notes": ["Sites are numbered by element in the order of the structure's list, and are given only where an element's atoms differ by 0.05 e or more.", "A Bader charge is not an oxidation state: in a salt it's usually smaller, and in an alloy it also counts how the atoms share the space.", "Our own script averages the atoms' charges, and gives any maximum of the density on a bond between two like atoms of a non-metal or metalloid to those atoms."], "caution": "The crystal's structure or ground state is in some doubt; see the notes after the results.", "values": {"mean_charges_e": {"Cs": 0.81, "Rh": 0.35, "Se": -0.32}, "charges_of_unlike_sites_e": {"Se1": -0.29, "Se2": -0.38, "Se3": -0.26, "Se4": -0.35}, "mean_basin_volumes_Å3": {"Cs": 35.0, "Rh": 15.6, "Se": 24.2}}, "structure": {"cell": {"a": 19.11, "b": 3.706, "c": 8.958, "beta": 105.13}, "sites": [["Cs", "2a", 0, 0, 0], ["Rh", "2d", 0, 0.5, 0.5], ["Rh", "4i", 0.1603, 0, 0.4777], ["Rh", "4i", 0.2031, 0, 0.8276], ["Se", "4i", 0.0759, 0, 0.6407], ["Se", "4i", 0.2619, 0, 0.3452], ["Se", "4i", 0.3231, 0, 0.0131], ["Se", "4i", 0.411, 0, 0.6629]], "relaxed_in": "r²SCAN", "starting_structure": "a calculated one from the Alexandria database"}, "ground_state": {"method": "r²SCAN", "program": "our DFT code", "energy_above_hull_meV_per_atom": 0, "magnetic_order": "none"}, "notes_on_the_results": {"notes": ["The remaining notes are on the crystal's structure and ground state.", "In r²SCAN, a gap as narrow as this crystal's is often half the real one, or less."]}, "run_times": {"this_property": ["Our DFT code, r²SCAN single point with Bader charges (14 atoms, 144 k-points): 18 s on 16 vCPUs (Intel Xeon)."]}}